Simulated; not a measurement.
{"formula": "Sc2Fe5GeB2", "space_group": "P4/mbm", "property": "relaxed structure and formation energy", "method": {"name": "r²SCAN", "program": "dft", "known_error": "On magnetic metals in our tests, it missed measured formation enthalpies by 0.08 eV per atom and volumes by 2% on average. Its competing phases and elements may have used any of our builds. Put on one zero, their energies agreed within 0.13 meV per atom in nine of ten, but about one magnetic run in fifty ended in another state."}, "notes": ["A learned potential took the relaxation's first steps, and DFT finished it. No distortion of lower symmetry was looked for, except any that an order of spins or orbitals brings, so the crystal may be unstable against one.", "The hull is built from a list of measured and predicted phases of these elements, in the same method. Most of those were relaxed by a learned potential and then loosely by DFT, which in a few left the potential's cell as it was.", "In our tests the cohesive energies of 22 transition metals missed by 0.4 eV per atom on average, and a compound carries its elements' errors in proportion.", "The states at the Fermi level are averaged over about 0.1 eV.", "A label such as Fe1 counts that element's sites, in the structure's order.", "Our list of phases has no other structure of this formula, so none was compared.", "r²SCAN puts the magnetic metals Cr, Fe and Co too low in energy beside many of their compounds, so one that has been made can seem unstable, most of all where that element is among its competing phases. In our tests, the formation energies of CoSb, Co₂P, Zr₂Co, HfCo₂, FeGe, FeSi and Cr₃Si lay about 0.1 to 0.2 eV per atom above measured ones, but those of Pt's alloys with Cr or Fe (CrPt₃, FePt, FePt₃ and Fe₃Pt) lay about as far below.", "r²SCAN can give a metal moments that are too large, or that the real one lacks, and can choose the wrong order."], "structure": {"cell": {"a": 8.595, "c": 3.196}, "sites": [["Sc", "4g", 0.1789, 0.6789, 0], ["Fe", "2c", 0, 0.5, 0.5], ["Fe", "8j", 0.0654, 0.223, 0.5], ["Ge", "2a", 0, 0, 0], ["B", "4g", 0.382, 0.882, 0]], "relaxed_in": "r²SCAN", "before_relaxation": {"source": "a calculated one from the Alexandria database", "space_group": "P4/mbm", "cell": {"a": 8.699, "c": 3.041}, "sites": [["Sc", "4g", 0.1754, 0.6754, 0], ["Fe", "2c", 0, 0.5, 0.5], ["Fe", "8j", 0.0679, 0.2193, 0.5], ["Ge", "2a", 0, 0, 0], ["B", "4g", 0.3792, 0.8792, 0]]}}, "values": {"formation_energy_eV_per_atom": -0.223, "energy_above_hull_meV_per_atom": 227, "cohesive_energy_eV_per_atom": 4.99, "band_gap_eV": 0.0, "states_at_fermi_level_per_eV_per_atom": 0.47, "unenhanced_sommerfeld_coefficient_mJ_per_K2_per_mol_of_atoms": 1.11, "density_g_per_cm3": 6.52, "volume_Å3_per_atom": 11.81, "magnetic_order": "ferromagnetic", "kind_of_order_is_decided_in_this_method": true, "net_moment_μB_per_formula_unit": 7.41, "dimensions_of_bonding": 3, "is_polar": false, "nearest_neighbours_Å": {"Fe–B": 2.15, "Sc–B": 2.47, "Fe–Ge": 2.56}, "neighbours": {"Sc": "3 B (1 at 2.47 and 2 at 2.60 Å), 10 Fe (2 at 2.70, 4 at 2.74 and 4 at 2.77 Å), 2 Ge at 3.16 Å and 2 Sc at 3.20 Å", "Fe1": "4 B at 2.15 Å, 4 Fe at 2.45 Å and 4 Sc at 2.70 Å", "Fe2": "2 B at 2.15 Å (96° apart), 4 Fe (1 at 2.45, 1 at 2.57 and 2 at 2.82 Å), 2 Ge at 2.56 Å and 4 Sc (2 at 2.74 and 2 at 2.77 Å)", "Ge": "8 Fe at 2.56 Å and 4 Sc at 3.16 Å", "B": "6 Fe at 2.15 Å and 3 Sc (1 at 2.47 and 2 at 2.60 Å)"}, "shortest_distances_of_other_pairs_Å": {"Ge–Ge": 3.2}, "lowest_mixture_of_other_formulas": [{"formula": "Fe", "share_of_atoms": 0.5}, {"formula": "ScB2", "space_group": "P6/mmm", "share_of_atoms": 0.3, "formation_energy_eV_per_atom": -0.903, "structure_is_from": "the Materials Project"}, {"formula": "ScGe", "space_group": "Cmcm", "share_of_atoms": 0.2, "formation_energy_eV_per_atom": -0.895, "structure_is_from": "the Materials Project"}], "energy_above_that_mixture_meV_per_atom": 227}, "notes_on_the_results": {"notes": ["The formation energy is relative to hcp Sc (ferromagnetic in r²SCAN, unlike the real metal; the moments lower that metal by about 40 meV per Sc atom), ferromagnetic bcc Fe, diamond Ge and α-rhombohedral B."]}, "run_times": {"relaxation_and_ground_state": ["The learned potential PET-OMat, first guess at the structure, which DFT may not use (20 atoms): 11 s on 4 vCPUs (AMD EPYC).", "r²SCAN single point, 3 runs (20 atoms, spin-polarised): from 93 s (40 k-points) to 2.0 min (126 k-points, light settings) on 4 vCPUs (Intel Xeon), summing to 5.4 min.", "r²SCAN relaxation, 7 runs (spin-polarised): from 14 s (20 atoms, 144 k-points, 6 steps) to 3.5 min (80 atoms, 36 k-points, 7 steps) on 16 vCPUs, summing to 7.9 min.", "r²SCAN single point, 6 runs: from 19 s (20 atoms, 126 k-points, light settings) to 78 s (20 atoms, 112 k-points, spin-polarised, light settings) on 4 vCPUs (Intel Xeon), summing to 5.1 min.", "r²SCAN single point, 17 runs (spin-polarised): from 6 s (20 atoms, 112 k-points, light settings) to 4.4 min (80 atoms, 100 k-points) on 16 vCPUs, summing to 13 min.", "r²SCAN relaxation, with its SCF unconverged (40 atoms, 72 k-points, spin-polarised): 4.3 min on 16 vCPUs (Intel Xeon).", "r²SCAN relaxation (40 atoms, 72 k-points, spin-polarised, 11 steps): 51 min on 16 vCPUs (Intel Xeon).", "r²SCAN single point with band energies (20 atoms, 400 k-points, bands at 106 k-points, spin-polarised): 84 s on 16 vCPUs (Intel Xeon).", "Together these used 21 vCPU-hours."]}}